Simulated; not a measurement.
{"formula": "Sr2CuWO6", "space_group": "I4/m", "property": "relaxed structure and formation energy", "method": {"name": "r²SCAN", "program": "dft", "known_error": "On oxides and halides in our tests, it missed measured formation enthalpies by 0.07 eV per atom and volumes by 1% on average. Its competing phases and elements may have used any of our builds. Put on one zero, their energies agreed within 0.13 meV per atom in nine of ten, but about one magnetic run in fifty ended in another state."}, "notes": ["A learned potential took the relaxation's first steps, and DFT finished it. No distortion of lower symmetry was looked for, except any that an order of spins or orbitals brings, so the crystal may be unstable against one.", "The values with spin–orbit coupling rest on a further run, with no atom moved and the spins started along c. All the others leave it out.", "The hull is built from a list of measured and predicted phases of these elements, in the same method. Most of those were relaxed by a learned potential and then loosely by DFT, which in a few left the potential's cell as it was.", "In our tests the cohesive energies of 22 transition metals missed by 0.4 eV per atom on average, and a compound carries its elements' errors in proportion.", "A label such as O1 counts that element's sites, in the structure's order.", "The formation energy is relative to fcc Sr (ferromagnetic in r²SCAN, unlike the real metal; the moments lower that metal by about 8 meV per Sr atom), fcc Cu, bcc W and O₂ molecules.", "Its gap is called direct or indirect in the zone of the magnetic cell, which is twice as large as the crystal's primitive cell and folds its bands.", "r²SCAN can choose the wrong magnetic order, or give one to a crystal that really has none."], "caution": "Some of these results are doubtful; see the notes after them.", "values": {"formation_energy_eV_per_atom": -2.507, "energy_above_hull_meV_per_atom": 24, "cohesive_energy_eV_per_atom": 5.76, "band_gap_eV": 1.18, "gap_is_direct": false, "least_direct_gap_eV": 1.23, "density_g_per_cm3": 6.94, "volume_Å3_per_atom": 12.41, "magnetic_order": "antiferromagnetic", "kind_of_order_is_decided_in_this_method": true, "net_moment_μB_per_formula_unit": 0.0, "formation_energy_with_spin_orbit_eV_per_atom": -2.501, "band_gap_with_spin_orbit_eV": 1.18, "dimensions_of_bonding": 3, "is_polar": false, "nearest_neighbours_Å": {"W–O": 1.92, "Cu–O": 1.96, "Sr–O": 2.64}, "neighbours": {"Sr": "12 O (4 at 2.64, 4 at 2.70 and 4 at 3.11 Å) [distorted SrO₁₂ cuboctahedron]", "Cu": "6 O (4 at 1.96 and 2 at 2.35 Å) [CuO₆ octahedron, uneven bonds]", "W": "6 O at 1.92 Å [WO₆ octahedron]", "O1": "1 W at 1.92 Å, 1 Cu at 2.35 Å (W–O–Cu 180°) and 4 Sr at 2.70 Å", "O2": "1 W at 1.92 Å, 1 Cu at 1.96 Å (W–O–Cu 159°) and 4 Sr (2 at 2.64 and 2 at 3.11 Å)"}, "shortest_distances_of_other_pairs_Å": {"Sr–Cu": 3.44, "Sr–W": 3.44, "Sr–Sr": 3.81, "Cu–W": 3.81}, "lowest_mixture_of_other_formulas": [{"formula": "Sr2WO5", "space_group": "C2/m", "share_of_atoms": 0.8, "formation_energy_eV_per_atom": -2.97, "structure_is_from": "our own calculations"}, {"formula": "CuO", "space_group": "C2/c", "share_of_atoms": 0.2, "formation_energy_eV_per_atom": -0.771, "structure_is_from": "the Materials Project"}], "energy_above_that_mixture_meV_per_atom": 24}, "measured": ["Measured at an unlisted temperature: a = 5.417 Å and c = 8.398 Å (Gateshki and Igartua, Journal of Physics: Condensed Matter 15, 6749, 2003; COD 1533206). The relaxed volume is 0.8% larger. In the measured cell, the relaxed fractional coordinates put every atom within 0.06 Å of its measured place.", "The measured magnetic order is antiferromagnetic, of type 2, with k = (1/2, 0, 1/2), at 3.5 K, by neutron diffraction, on a powder (Burrows et al., arXiv:1602.04075, 2016).", "The measured ordered moment of its Cu atoms is 0.57 μB, at 3 K, by neutron diffraction, on a powder (Vasala et al., Journal of Physics: Condensed Matter, 2014).", "The measured Néel temperature is 24 K, by muon spin rotation, on a polycrystal (Vasala et al., Physical Review B, 2014).", "The measured direction of the moments is along a, at 3 K, by neutron diffraction, on a powder (Vasala et al., Journal of Physics: Condensed Matter, 2014).", "The measured Weiss temperature is −116 K (quoted by Vasala et al., Physical Review B, 2014).", "A real order can be non-collinear, or repeat over a longer distance than any of the few arrangements that are calculated.", "An ordered moment that is measured by neutrons includes the orbital part, and in an antiferromagnet is lowered by zero-point fluctuations of the spins, while a calculated one is the spin within a sphere.", "Measured: volume 12.32 Å³/atom (diffraction)."], "structure": {"cell": {"a": 5.391, "c": 8.543}, "sites": [["Sr", "4d", 0, 0.5, 0.25], ["Cu", "2a", 0, 0, 0], ["W", "2b", 0, 0, 0.5], ["O", "4e", 0, 0, 0.2753], ["O", "8h", 0.2062, 0.3, 0]], "relaxed_in": "r²SCAN", "before_relaxation": {"source": "a measured one from the Crystallography Open Database", "space_group": "I4/m", "cell": {"a": 5.417, "c": 8.398}, "sites": [["Sr", "4d", 0, 0.5, 0.25], ["Cu", "2a", 0, 0, 0], ["W", "2b", 0, 0, 0.5], ["O", "4e", 0, 0, 0.2739], ["O", "8h", 0.2128, 0.293, 0]]}}, "notes_on_the_results": {"notes": ["Through its 12 O, Sr shares faces with 6 Sr, 4 Cu and 4 W, and corners with 12 Sr. Through its 6 O, Cu shares faces with 8 Sr, and corners with 6 W. Through its 6 O, W shares faces with 8 Sr, and corners with 6 Cu.", "Learned potentials relaxed some other structures of this formula and put them higher, and DFT didn't calculate them, so one may still be lower. The nearest is in space group Fm-3m, and is estimated to lie about 30 meV per atom higher.", "The relaxed crystal is itself among the listed phases, one from the Materials Project, and the Materials Project or the COD lists a sample in its space group.", "Without a U, the gap in r²SCAN of a compound with moments on an open d shell can be several times too narrow."]}, "run_times": {"relaxation_and_ground_state": ["r²SCAN single point, 6 runs: from 7 s (10 atoms, 75 k-points, spin-polarised) to 17 s (20 atoms, 72 k-points, spin-polarised, light settings) on 4 vCPUs (AMD EPYC), summing to 67 s.", "r²SCAN single point, 4 runs (spin-polarised): from 5 s (10 atoms, 8×8×8 k-mesh) to 21 s (20 atoms, 168 k-points) on 16 vCPUs (AMD EPYC), summing to 47 s.", "r²SCAN relaxation (10 atoms, 144 k-points, spin-polarised, 5 steps): 5 s on 16 vCPUs (AMD EPYC).", "r²SCAN single point with band energies, 4 runs (20 atoms, spin-polarised): from 9 s (24 k-points, bands at 11 k-points) to 39 s (168 k-points, bands at 144 k-points) on 16 vCPUs (AMD EPYC), summing to 1.7 min.", "r²SCAN+SOC single point with band energies (20 atoms, 24 k-points, bands at 11 k-points): 70 s on 16 vCPUs (AMD EPYC).", "Together these used 64 vCPU-minutes."]}}